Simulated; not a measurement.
{"formula": "BaTi2O5", "space_group": "Pnma", "property": "point defect", "of": {"defect": "N on O's site", "site": ["O", "4c", 0.3258, 0.25, 0.0694]}, "method": {"name": "r²SCAN supercell at one k-point, searched from several starting structures in PBEsol, relaxed in VASP, given its energies by single points in our DFT code, corrected for its size, and set against HSE06's band edges", "program": "VASP 6.6.1 for the supercells' structures, with our DFT code for their energies, our DFT code for the band edges and the permittivity, and pydefect 0.10.1 for the correction", "known_error": "Twenty-four acceptors' levels were 0.26 eV from measured ones on average, and mostly too deep; formation energies were 0.5 eV off for Schottky and Frenkel pairs, nearly all in halides, and a like calculation of neutral oxygen vacancies was 0.8 eV off. All those tests but the oxygen vacancies' had VASP's energies for the supercells, and not our DFT code's. The cells weren't relaxed again in our DFT code, which would usually change the energies only slightly. A capture's relaxation and emission peak are more sensitive to that."}, "notes": ["The remaining notes are on the crystal's structure and ground state.", "In a wide-gap oxide of Ti, V, Nb, Ta, Mo or W, the gap in r²SCAN is typically 0 to 15% below the measured edge of absorption, by our tests."], "caution": "Some of these results are doubtful; see the notes after them.", "structure": {"cell": {"a": 10.304, "b": 3.919, "c": 10.913}, "sites": [["Ba", "4c", 0.05, 0.25, 0.177], ["Ti", "4c", 0.1468, 0.25, 0.5923], ["Ti", "4c", 0.2662, 0.25, 0.8974], ["O", "4c", 0.0996, 0.25, 0.9246], ["O", "4c", 0.1992, 0.25, 0.417], ["O", "4c", 0.2654, 0.25, 0.7201], ["O", "4c", 0.3258, 0.25, 0.0694], ["O", "4c", 0.4893, 0.25, 0.8508]], "relaxed_in": "r²SCAN", "starting_structure": "a calculated one from the Materials Project"}, "values": {"host_band_gap_eV": 4.54, "stable_charges": [3, 1, 0, -1], "further_charges_may_be_stable": true, "transition_levels": [{"charges": "+3/+1", "above_valence_band_eV": 1.66, "below_conduction_band_eV": 2.88}, {"charges": "+1/0", "above_valence_band_eV": 1.9, "below_conduction_band_eV": 2.64}, {"charges": "0/-1", "above_valence_band_eV": 1.98, "below_conduction_band_eV": 2.56}], "formation_energy_with_fermi_level_at_valence_band_top_eV": {"+3": null, "+2": null, "+1": null, "0": 2.45, "-1": 4.43}, "formation_energy_with_fermi_level_in_mid_gap_eV": 2.16, "growth_for_these_energies": {"favours_the_defect": "most", "chemical_potentials_from_elements_at_0_K_eV": {"N": -1.03, "O": -3.63}, "in_equilibrium_with": ["N₂ gas at 1000 K and 1 bar", "solid BaTiO₃ from the Materials Project", "solid TiN from the Materials Project"]}, "unpaired_electrons": {"+3": null, "+1": null, "0": 1, "-1": 0}, "capture_of_a_carrier": {"charge_before": 0, "captures": "electron", "zero_phonon_line_eV": 2.56, "relaxation_energy_eV": 1.1, "mean_phonon_energy_meV": 66, "huang_rhys_factor": 16.8, "classical_barrier_to_nonradiative_capture_eV": 0.48, "emission_peak_if_radiative_eV": 1.46, "emission_width_at_300_K_eV": 0.69}}, "ground_state": {"method": "r²SCAN", "program": "our DFT code", "energy_above_hull_meV_per_atom": 1, "magnetic_order": "none"}, "notes_on_the_results": {"notes": ["Charges from +3 to −1 were calculated, in a supercell of 96 atoms whose images lie 10.3 Å apart. There, at one mean-value k-point, away from Γ, VASP relaxed 17 defect structures with PBEsol, and then, with r²SCAN, the best at each charge that the defect held. A relaxation stops, often at its first step in the second functional, once it is predicted to gain under 4 meV more in the first or 8 meV in the second, and that gain is counted. One that runs out of steps may have up to 50 meV left. The size correction (after Kumagai and Oba) uses a static permittivity of 15 to 25 by axis. Of three sites it is on the one that is lowest at a charge of −1, by 0.31 and 0.84 eV in PBEsol. Its other charges were started only there, and on another site its levels may differ. Of the five sites that O has, only three were calculated.", "Aligned by the mean electrostatic potential, HSE06's valence-band top lies 0.69 eV below r²SCAN's, and its conduction-band bottom 0.57 eV above r²SCAN's, whose gap is 3.28 eV with the supercell's settings. Unless it is said below, a deep level stays put while those edges move, so its depth changes by that edge's shift.", "The formation energies and levels are from single points in our DFT code with r²SCAN, at the same k-point, on the structures that VASP relaxed: the perfect cell's and the defect's at charges of +3, +2, +1, 0 and −1. The elements' energies are our DFT code's too, as the chemical potentials are. The structures, the spins, the orbitals that decide which states count and the relaxation that follows a capture are VASP's. So are r²SCAN's own gap and band edges above, and the energy by which the perfect crystal traps a carrier, which therefore compares only roughly with the energies here.", "The level (+3/+1) takes more than one electron at once, but a charge between may be stable, so a negative U isn't shown.", "At a charge of −1, it has 3 Ti at 1.94 Å, where O had 3 Ti at 1.99 Å. At a charge of 0, with one unpaired electron and 60% of the atoms' spin on one N, it has 3 Ti at 2.03 to 2.06 Å, where O had 3 Ti at 1.99 Å. At a charge of +1, it has 1 O at 1.48 Å and 3 Ti at 1.99 to 2.04 Å, where O had 3 Ti at 1.99 Å, and one O atom has moved 1.3 Å towards the defect's site. At a charge of +3, it has 2 O at 1.41 to 1.44 Å, where O had 3 Ti at 1.99 Å (of which 3 Ti are now 2.25 Å away), and lies 1.0 Å off the site, and one O atom has moved 1.2 Å towards the defect's site.", "These energies put the crystal 1 meV per atom above its competing phases of other formulas, which is within the functional's error, so it is taken as level with them, which narrows the chemical potentials' range or fixes them.", "At a charge of 0 the defect can capture an electron from the conduction-band bottom, which frees 2.56 eV. The atoms then move, by 2.9 amu^½ Å in mass-weighted distance, and give 1.10 eV to phonons, so the emission peaks at 1.46 eV. Of that relaxation, 0.31 eV is the correction for the cell's size, mostly for the ions' polarisation beyond it. The motion and its forces are only those within the cell. By the forces that set off that motion, the phonons' mean energy is 66 meV, and so the Huang–Rhys factor is 17. That makes the band 0.63 eV wide at half its height in the cold, and 0.69 eV at 300 K. The two states' parabolas cross 0.48 eV up, which is the classical barrier to capture without light. Any error in HSE06's gap passes into these energies. Stiff modes rule the phonons' mean energy, so the Huang–Rhys factor is a lower bound. The electron is taken from its band's edge, though by this method it first traps itself in this crystal, by perhaps 0.26 eV, which would lower the zero-phonon line by as much. In our tests in GaN, this method's emission peaks were 0.15 to 0.9 eV too low.", "N₂ and O₂ are taken as no richer than at 1000 K and 1 bar, and all else is at 0 K. With the Fermi level near enough to the valence-band top, or less than 0.11 eV below the conduction-band bottom, its energy is below zero, so it would form until it had pushed the Fermi level back.", "The charge 0 is stable by only 0.04 eV, which is within this method's error, so it may not be stable at all. No charge more positive than +3 was calculated, though it may reach one, so a level may be missing, and the formation energy too high. Only the nearest neighbours are listed, so longer bonds may be left out. In such a compound of Ti, HSE06's gap may be too wide as well as too narrow, and the levels' depths err with it. The edges' error also passes into the formation energies of charged states, and of those with a shallow or localised carrier.", "With two or more holes, this defect may have a lower structure than the search found, since the atoms around it can then bond or move in more ways than were tried. So the values that this is likeliest to change aren't given, and the others are for the structures that were found."]}, "run_times": {"this_property": ["Our DFT code, r²SCAN single point, 7 runs: from 22 s (32 atoms, 24 k-points) to 1.7 min (96 atoms, 1 k-point, spin-polarised, charged cell) on 4 vCPUs, summing to 6.7 min.", "Our DFT code, HSE06 single point with band energies (32 atoms, 12 k-points, bands at 1 k-point): 1.8 min on 16 vCPUs (AMD EPYC).", "Our DFT code, r²SCAN single point with band energies (32 atoms, 48 k-points, bands at 4 k-points): 11 s on 16 vCPUs (AMD EPYC).", "Our DFT code, r²SCAN DFPT Γ-point phonons, permittivity and Born charges with their ground state (32 atoms, 24 k-points, further k-points of its own for the field's response): 1.7 min on 16 vCPUs (AMD EPYC).", "pydefect, finite-size charge corrections, 20 runs: 2 to 4 s each on 4 vCPUs, summing to 52 s.", "Its runs, timed or not, include those on the perfect crystal, and any on an element, but not those behind its hull of competing phases."]}}